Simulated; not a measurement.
{"material": "amorphous SiO₂/largely crystalline HfO₂ with an oxide layer of 50% Ca and 50% La, at 3.6×10¹⁴ cations/cm²", "family": "thinner and thicker dipole layers between amorphous silica and largely crystalline hafnia", "design": {"dopant": "Ca", "codopant": "La", "share": 50, "cations": 4}, "added_cations_1e14_per_cm2": {"Ca": 1.81, "La": 1.81}, "method": "Learned potentials made this structure. NEP89 quenched the two films, and PET-MAD relaxed them, and then, with every mass set to 25 u, melted the middle of the stack at 5000 K, held it at 3200 K for 4.5 ps, cooled it to 1400 K in 9 ps and then to 100 K, and relaxed it. r²SCAN at 500 eV (PAW, Γ point, dipole correction) then relaxed it for up to 12 steps, towards 0.12 eV/Å. Atoms tagged 0 stayed where the potentials put them, and those tagged 2 moved as one body. The undoped stacks' and crystalline oxides' values were calculated beforehand in the DFT code, with the same PAW files. A threshold shift is the vacuum step of a blank, which is the same stack with a layer of HfO₂, less this stack's. The blank's layer has as many cations as this one. What HSE06 adds to the blank is taken from a blank with eight. No cell was tested for whether bonds still join the silica to the hafnia.", "check_against_measurements": "At this dose the method failed its check. With La, Al and Y, mean shifts from the blank were 0.165 V off, where predicting no shift gives 0.166, though the three came out in the measured order. From the stack with no layer, which wasn't the check's zero, they were 0.05 V off. The measured values were interpolated or scaled from other doses, and the other elements and quantities are unchecked at this one. No measured shift was compared for Ca. Measured with La alone, in other stacks: −55 mV for each 10¹⁴/cm² (Suarez-Segovia et al., IEEE Electron Device Letters), and −0.35 V from a cap of unknown dose (Sato et al., VLSI Symposium 2008).", "limits": "There is no silicon channel, gate metal or fixed charge, and the layer was put at the interface by hand. The potentials have no explicit long-range electrostatics. PET-MAD's energies favour large dipoles more than r²SCAN's do, so it probably exaggerates differences between layers. The slab's free faces can set its gap. The melt's height is fixed by an assumed volume for each oxide, which the added thickness mostly repeats.", "note": "This is one small glass. Its step scatters from glass to glass by 0.6 to 1.2 V, depending on the layer, so only the mean of many is a prediction. A state's shares are as the DFT code divides it among the atoms, and another division would give other shares.", "zero_of_the_shifts": "The blank only adds HfO₂ to HfO₂, which should shift nothing, yet its vacuum step lies 0.21 ± 0.05 V from that of the stack with no layer, for an unknown cause. So the zero of these shifts is unsure by about that much, and those from the blank were mostly more negative than the measured ones.", "threshold_shift_of_all_cells_V": {"mean": -0.35, "standard_error": 0.078, "cells": 127, "mean_from_the_stack_with_no_layer": -0.136}, "r2SCAN": {"vacuum_step_hafnia_less_silica_eV": -0.084, "slab_gap_eV": 3.699, "highest_filled_state_shares": {"O": 0.95, "Si": 0.0, "Hf": 0.05, "Ca": 0.0, "La": 0.0}, "lowest_empty_state_shares": {"O": 0.49, "Si": 0.02, "Hf": 0.4, "Ca": 0.01, "La": 0.07}, "threshold_shift_V": -1.781, "largest_force_left_eV_per_angstrom": 0.111, "dopants": {"Ca": {"effective_coordination_number": 4.31, "oxygen_bond_angstrom": 2.303, "share_of_its_oxygens_on_Si": 0.22, "share_of_its_oxygens_on_Hf": 0.78}, "La": {"effective_coordination_number": 5.12, "oxygen_bond_angstrom": 2.406, "share_of_its_oxygens_on_Si": 0.45, "share_of_its_oxygens_on_Hf": 0.73}}, "Si_O_Si_bridges": 44, "oxygens_on_one_Si": 8, "O_O_bonds": 0}, "structure_from_the_learned_potentials": {"cell_angstrom": [10.5, 10.5, 28.0], "elements": "O Si O O Si Si O O O O O Si O Si O Si O O Si O O O O Si Si O Si O Si O Si O O O Si Si O O Si O O O Si O Si O Si Si Si O O O Si Si O O O Si O O O O O O O Si O O O O O O O O O Hf Hf O O O O O O O O Hf O O O O O O O Hf O O O O O O Hf Hf O O O O Hf O Hf Hf O O O Hf Hf O O O O Hf O O O Hf O Hf O O O Hf Hf Hf O Hf O Hf O Hf Hf Hf Hf O O Hf O O Ca O La O La Ca O", "tags": "100000110010011000101101101111001010101110010001001100001110001000001010212211122222122112221212211112211111122111121221112122222222221111221111111111111", "positions_angstrom": [[8.291, 9.315, 9.757], [5.124, 1.172, 6.337], [5.323, 3.706, 8.675], [8.865, 1.651, 6.04], [7.66, 2.62, 6.559], [10.136, 1.412, 7.01], [7.598, 4.037, 12.244], [3.168, 7.907, 15.034], [8.237, 4.099, 6.307], [4.528, 6.225, 8.681], [0.703, 7.726, 12.424], [8.641, 9.618, 8.167], [7.549, 8.554, 5.316], [1.247, 9.242, 11.965], [3.28, 2.744, 11.832], [0.167, 6.698, 8.701], [8.772, 8.165, 7.465], [3.753, 8.69, 9.142], [2.864, 9.981, 9.543], [9.89, 0.076, 7.889], [9.481, 3.963, 10.366], [3.655, 0.475, 10.543], [0.75, 8.021, 7.905], [0.425, 6.264, 11.713], [3.748, 8.591, 13.633], [2.434, 0.303, 8.201], [7.219, 8.627, 10.854], [7.771, 7.432, 11.815], [2.327, 3.815, 11.015], [3.436, 4.543, 10.125], [5.025, 7.752, 8.726], [9.002, 6.321, 5.497], [5.752, 1.994, 10.442], [10.246, 2.674, 8.039], [9.655, 1.138, 12.11], [6.013, 2.256, 8.872], [8.336, 0.672, 12.868], [3.163, 4.462, 7.278], [10.273, 2.705, 9.698], [1.603, 5.112, 11.722], [6.434, 9.633, 11.825], [3.552, 1.296, 5.957], [1.809, 5.321, 6.976], [0.277, 10.458, 12.419], [9.44, 5.14, 6.525], [1.423, 5.681, 8.529], [2.34, 0.419, 6.591], [9.154, 4.002, 11.994], [8.935, 7.883, 5.857], [7.305, 10.165, 7.443], [1.581, 9.396, 10.382], [9.968, 2.701, 12.616], [4.047, 4.688, 8.67], [1.264, 8.144, 6.356], [5.156, 1.198, 7.975], [0.493, 4.634, 6.255], [6.138, 7.796, 9.893], [4.454, 1.593, 11.388], [9.696, 1.368, 10.458], [9.471, 5.82, 8.003], [0.996, 1.225, 6.186], [10.416, 8.448, 5.452], [9.757, 5.474, 12.549], [2.024, 6.709, 6.109], [6.22, 2.295, 5.847], [6.49, 9.203, 6.394], [7.465, 2.416, 8.163], [5.609, 8.139, 7.25], [10.42, 6.806, 10.269], [2.268, 9.375, 6.069], [1.331, 2.917, 10.127], [5.518, 10.246, 5.66], [4.502, 5.075, 22.634], [2.648, 2.886, 17.87], [6.986, 10.324, 20.867], [8.461, 3.324, 22.254], [10.009, 6.783, 18.429], [5.354, 10.184, 16.961], [0.17, 10.462, 16.882], [1.736, 3.321, 20.868], [4.504, 8.573, 22.631], [6.983, 3.325, 20.871], [9.708, 3.333, 20.666], [4.504, 1.574, 22.631], [0.587, 6.406, 16.824], [5.871, 5.075, 21.161], [4.461, 10.326, 20.674], [3.166, 4.932, 15.682], [8.012, 2.81, 17.515], [1.736, 6.821, 20.87], [2.062, 1.569, 22.681], [9.756, 1.576, 22.62], [5.323, 3.301, 16.783], [0.622, 5.071, 21.153], [2.725, 0.78, 16.041], [7.316, 8.575, 22.682], [2.061, 5.069, 22.683], [0.291, 3.344, 16.831], [3.235, 8.398, 17.877], [5.571, 1.846, 18.964], [6.607, 0.034, 13.701], [0.626, 8.57, 21.151], [4.457, 6.826, 20.676], [5.685, 5.117, 18.977], [0.36, 8.554, 19.07], [5.977, 8.314, 18.963], [6.512, 1.524, 17.2], [4.482, 7.288, 13.025], [3.618, 9.524, 16.334], [0.626, 1.57, 21.15], [7.316, 1.573, 22.681], [6.331, 1.477, 15.142], [7.772, 0.018, 17.823], [9.646, 10.047, 18.464], [4.412, 3.528, 18.608], [2.062, 8.572, 22.682], [3.213, 5.369, 18.446], [6.985, 6.824, 20.872], [1.738, 10.322, 20.865], [1.788, 4.877, 17.148], [5.461, 6.998, 16.71], [7.294, 9.097, 15.061], [9.754, 5.076, 22.627], [9.533, 3.532, 18.544], [9.756, 8.572, 22.622], [8.462, 6.822, 22.255], [4.456, 3.329, 20.676], [9.709, 6.825, 20.666], [7.314, 5.074, 22.684], [3.207, 3.32, 22.26], [8.462, 10.322, 22.252], [5.873, 1.573, 21.16], [9.712, 10.325, 20.666], [3.208, 10.32, 22.258], [8.692, 8.154, 17.675], [4.592, 6.179, 14.862], [0.137, 1.559, 18.933], [6.836, 8.762, 17.123], [3.208, 6.82, 22.26], [5.874, 8.574, 21.159], [1.24, 1.604, 17.166], [6.62, 6.073, 14.518], [0.544, 4.97, 19.024], [4.459, 7.0, 18.572], [4.683, 9.697, 14.351], [4.704, 4.599, 13.574], [8.346, 7.372, 13.982], [8.624, 5.302, 18.259], [4.28, 2.665, 14.674], [5.074, 1.308, 12.827], [6.062, 5.613, 11.992], [6.919, 4.957, 16.949], [2.647, 9.363, 12.76]]}, "structure_after_r2SCAN": {"cell_angstrom": [10.5, 10.5, 28.0], "elements": "O Si O O Si Si O O O O O Si O Si O Si O O Si O O O O Si Si O Si O Si O Si O O O Si Si O O Si O O O Si O Si O Si Si Si O O O Si Si O O O Si O O O O O O O Si O O O O O O O O O Hf Hf O O O O O O O O Hf O O O O O O O Hf O O O O O O Hf Hf O O O O Hf O Hf Hf O O O Hf Hf O O O O Hf O O O Hf O Hf O O O Hf Hf Hf O Hf O Hf O Hf Hf Hf Hf O O Hf O O Ca O La O La Ca O", "tags": "100000110010011000101101101111001010101110010001001100001110001000001010212211122222122112221212211112211111122111121221112122222222221111221111111111111", "positions_angstrom": [[8.339, 9.344, 9.743], [5.124, 1.172, 6.337], [5.323, 3.706, 8.675], [8.865, 1.651, 6.04], [7.66, 2.62, 6.559], [10.136, 1.412, 7.01], [7.703, 3.934, 12.205], [3.342, 7.94, 14.845], [8.237, 4.099, 6.307], [4.528, 6.225, 8.681], [0.742, 7.743, 12.407], [8.641, 9.618, 8.167], [7.549, 8.554, 5.316], [1.32, 9.24, 11.931], [3.279, 2.749, 11.83], [0.167, 6.698, 8.701], [8.772, 8.165, 7.465], [3.753, 8.69, 9.142], [2.859, 9.978, 9.532], [9.89, 0.076, 7.889], [9.58, 3.973, 10.361], [3.633, 0.501, 10.507], [0.75, 8.021, 7.905], [0.46, 6.279, 11.706], [3.919, 8.606, 13.451], [2.434, 0.303, 8.201], [7.246, 8.669, 10.801], [7.87, 7.505, 11.737], [2.372, 3.844, 11.01], [3.491, 4.574, 10.144], [5.025, 7.752, 8.726], [9.002, 6.321, 5.497], [5.748, 2.002, 10.432], [10.246, 2.674, 8.039], [9.814, 1.152, 12.071], [6.013, 2.256, 8.872], [8.461, 0.686, 12.731], [3.163, 4.462, 7.278], [10.366, 2.724, 9.678], [1.64, 5.132, 11.716], [6.445, 9.714, 11.69], [3.552, 1.296, 5.957], [1.809, 5.321, 6.976], [0.428, 10.491, 12.431], [9.44, 5.14, 6.525], [1.423, 5.681, 8.529], [2.34, 0.419, 6.591], [9.256, 3.974, 11.993], [8.935, 7.883, 5.857], [7.305, 10.165, 7.443], [1.562, 9.387, 10.332], [10.138, 2.709, 12.596], [4.047, 4.688, 8.67], [1.264, 8.144, 6.356], [5.156, 1.198, 7.975], [0.493, 4.634, 6.255], [6.181, 7.802, 9.847], [4.441, 1.598, 11.359], [9.86, 1.369, 10.429], [9.471, 5.82, 8.003], [0.996, 1.225, 6.186], [10.416, 8.448, 5.452], [9.8, 5.475, 12.539], [2.024, 6.709, 6.109], [6.22, 2.295, 5.847], [6.49, 9.203, 6.394], [7.465, 2.416, 8.163], [5.609, 8.139, 7.25], [10.431, 6.808, 10.267], [2.268, 9.375, 6.069], [1.431, 2.976, 10.034], [5.518, 10.246, 5.66], [4.738, 5.273, 22.323], [2.878, 3.054, 17.491], [7.223, 10.522, 20.555], [8.698, 3.522, 21.942], [10.242, 6.986, 18.116], [5.54, 10.35, 16.711], [0.292, 10.683, 16.522], [1.973, 3.519, 20.556], [4.741, 8.771, 22.319], [7.22, 3.523, 20.559], [9.945, 3.53, 20.355], [4.741, 1.772, 22.32], [0.796, 6.587, 16.498], [6.108, 5.273, 20.85], [4.698, 10.524, 20.362], [3.333, 5.033, 15.383], [8.237, 2.972, 17.255], [1.973, 7.019, 20.558], [2.298, 1.767, 22.37], [9.993, 1.774, 22.308], [5.551, 3.491, 16.509], [0.86, 5.269, 20.841], [2.916, 0.901, 15.763], [7.552, 8.773, 22.37], [2.298, 5.266, 22.371], [0.479, 3.531, 16.51], [3.43, 8.555, 17.647], [5.778, 2.034, 18.674], [6.721, 0.12, 13.558], [0.863, 8.768, 20.839], [4.694, 7.024, 20.364], [5.904, 5.292, 18.672], [0.592, 8.754, 18.744], [6.185, 8.486, 18.687], [6.734, 1.69, 16.95], [4.675, 7.335, 12.814], [3.813, 9.654, 16.093], [0.863, 1.768, 20.838], [7.554, 1.771, 22.369], [6.506, 1.612, 14.915], [7.975, 0.183, 17.56], [9.863, 10.234, 18.153], [4.612, 3.717, 18.314], [2.298, 8.77, 22.37], [3.428, 5.535, 18.119], [7.222, 7.022, 20.56], [1.976, 10.519, 20.553], [1.97, 5.045, 16.85], [5.662, 7.164, 16.442], [7.455, 9.185, 14.83], [9.991, 5.274, 22.315], [9.755, 3.725, 18.248], [9.993, 8.77, 22.31], [8.699, 7.02, 21.943], [4.693, 3.527, 20.364], [9.946, 7.023, 20.354], [7.551, 5.272, 22.373], [3.444, 3.518, 21.948], [8.699, 10.52, 21.94], [6.11, 1.771, 20.848], [9.949, 10.522, 20.354], [3.445, 10.518, 21.946], [8.916, 8.334, 17.364], [4.786, 6.261, 14.651], [0.394, 1.738, 18.622], [7.03, 8.934, 16.898], [3.445, 7.018, 21.948], [6.111, 8.772, 20.848], [1.417, 1.781, 16.841], [6.822, 6.101, 14.333], [0.783, 5.162, 18.708], [4.667, 7.157, 18.293], [4.852, 9.706, 14.167], [4.874, 4.687, 13.335], [8.528, 7.455, 13.876], [8.868, 5.487, 17.938], [4.392, 2.791, 14.539], [5.078, 1.31, 12.773], [6.259, 5.613, 11.834], [7.149, 5.115, 16.656], [2.775, 9.331, 12.601]]}, "run_times": ["melt and quench of 2 cells with the learned potential PET-MAD, 64 runs (153 atoms): 2,078 to 5,791 s each on 4 vCPUs (AMD EPYC, Intel Xeon).", "r²SCAN relaxation, 127 runs (153 atoms): 92 to 796 s each on 16 vCPUs (AMD EPYC, Intel Xeon).", "HSE06 single point, 4 runs (153 atoms): 467 to 1,190 s each on 16 vCPUs (AMD EPYC, Intel Xeon)."]}